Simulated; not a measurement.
{"formula": "Y3Al5O12", "space_group": "Ia-3d", "property": "the elastic constants, and the bulk, shear and Young's moduli, in a hybrid", "method": {"name": "small strains in a hybrid, starting from the crystal as relaxed in B3LYP", "program": "dft", "run_in": "B3LYP", "as_run": ["The DFT code strained the relaxed crystal in B3LYP. Its stresses are corrected for a coarse k-mesh by runs of r²SCAN."], "in_general": "The crystal is strained slightly along each independent direction, in the hybrid that relaxed it and its own magnetic order. Each cell's atoms are relaxed on a coarse k-mesh, and r²SCAN's change of stress on a fine one corrects for that, except in a magnetic or correlated insulator, or where a strain nearly closes r²SCAN's gap. The moduli are Hill's means at 0 K. The DFT code relaxes the crystal and each strained cell's atoms, and gives the stresses. Our own scripts combine them and fit the constants."}, "notes": ["The DFT code strained the relaxed crystal in B3LYP. Its stresses are corrected for a coarse k-mesh by runs of r²SCAN."], "values": {"bulk_modulus_in_GPa": 178, "shear_modulus_in_GPa": 111, "Young's_modulus_in_GPa": 277}, "structure": {"cell": {"a": 12.081}, "sites": [["Y", "24c", 0.125, 0, 0.25], ["Al", "16a", 0, 0, 0], ["Al", "24d", 0.375, 0, 0.25], ["O", "96h", 0.0306, 0.0496, 0.6492]], "relaxed_in": "B3LYP", "starting_structure": "a measured one from the Crystallography Open Database"}, "notes_on_the_results": {"notes": ["Elastic constants in GPa (atoms relaxed under strains of about 1%): C₁₁ = 321, C₁₂ = 107, C₄₄ = 114.", "A polycrystal, by Hill's mean: bulk modulus 178 GPa, shear modulus 111 GPa, Young's modulus 277 GPa, Poisson's ratio 0.24.", "Held at the hybrid's lattice and not its own, and with its atoms relaxed, r²SCAN gives a bulk modulus of 173 GPa and a shear modulus of 110 GPa."]}, "run_times": {"this_calculation": ["r²SCAN relaxation in a fixed cell for the elastic constants, 3 runs (80 atoms, 3×3×3 k-mesh): from 36 s (3 steps) to 1.9 min (5 steps) on 16 vCPUs (Intel Xeon), summing to 4.0 min.", "B3LYP relaxation in a fixed cell for the elastic constants, 2 runs (80 atoms, 2 k-points, 3 steps): 31 to 44 s each on 16 vCPUs.", "r²SCAN single point for the elastic constants, 2 runs (80 atoms, 2 k-points): 15 s each on 4 vCPUs (Intel Xeon).", "r²SCAN single point for the elastic constants, 2 runs (80 atoms, 3×3×3 k-mesh): 13 to 26 s each on 16 vCPUs.", "Together these used 97 vCPU-minutes."]}}